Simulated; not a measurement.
{"formula": "Pt2SnBi2", "space_group": "P2_1/m", "property": "orbital make-up of the electronic states", "method": {"name": "r²SCAN+rVV10, with Löwdin's projections of the states", "program": "our DFT code", "known_error": "In our tests on 61 crystals, our DFT code and VASP agreed within 0.05 eV on a centre and 1 point on a share nine times in ten, but another choice of orbitals often changes a share by 10 to 60% of itself, and typically moves a centre by 0.1 eV, or by 0.3 for an early metal's d and 0.7 for a metal's p."}, "notes": ["Our DFT code projects the states on free atoms' orbitals, made orthogonal by Löwdin's method, and our own script averages over energy, so counts and shares are approximate.", "A shell's centre is the mean energy of the middle 80% of its filled states, over all its element's atoms, and its marks are the means around their 10% and 90% points. Its count includes its share of the bonds, so a formally empty shell has one too.", "Energies are from the Fermi level, and states are counted down to −12 eV, or −17 for Sn 5s, Sn 5p, Bi 6s and Bi 6p. A shell may have gaps between its marks, so its centre is a mean and needn't be a level. Weight in a distant band can pull a mark far out, and the centre too.", "Densities of states are of both spins, and are converged to about 5%, except beside narrow peaks and in dips. Those at the Fermi level are averaged over about 0.1 eV, so beside a steep edge they take in its tail.", "The rest of the states lies in shells that aren't named, such as most elements' outer s, or in no orbital, as between the atoms. Most metals' empty p shells aren't projected on, so their neighbours' counts and shares take in part of that weight.", "These states are calculated without spin–orbit coupling, which would split Bi 6p, Pt 5d and Sn 5p."], "values": {"filled_shells": {"Pt 5d": {"electrons_per_atom": 9.0, "centre_eV": -3.6, "lower_mark_eV": -5.2, "upper_mark_eV": -2.0}, "Sn 5s": {"electrons_per_atom": 1.6, "centre_eV": -7.44, "lower_mark_eV": -9.4, "upper_mark_eV": -1.7}, "Sn 5p": {"electrons_per_atom": 2.4, "centre_eV": -3.68, "lower_mark_eV": -7.3, "upper_mark_eV": -0.6}, "Bi 6s": {"electrons_per_atom": 1.9, "centre_eV": -10.98, "lower_mark_eV": -12.3, "upper_mark_eV": -5.2}, "Bi 6p": {"electrons_per_atom": 3.1, "centre_eV": -3.06, "lower_mark_eV": -5.9, "upper_mark_eV": -0.6}}, "states_at_the_fermi_level_per_eV_per_atom": 0.38, "mean_states_per_eV_per_atom_in_ranges_from_the_fermi_level": {"−1.5 to 0 eV": 0.5, "−0.3 to 0 eV": 0.43, "0 to 0.3 eV": 0.34, "0 to 1.5 eV": 0.38}, "shares_at_the_fermi_level_percent": {"Bi 6p": 45, "Pt 5d": 22, "Sn 5p": 20, "Sn 5s": 4, "Bi 6s": 3, "the rest": 6}, "states_at_the_fermi_level_per_eV_per_atom_of_its_element": {"Pt 5d": 0.2, "Sn 5s": 0.08, "Sn 5p": 0.37, "Bi 6s": 0.03, "Bi 6p": 0.42}}, "structure": {"cell": {"a": 6.827, "b": 4.087, "c": 9.05, "beta": 99.42}, "sites": [["Pt", "2e", 0.1492, 0.25, 0.1883], ["Pt", "2e", 0.2678, 0.25, 0.5074], ["Sn", "2e", 0.9511, 0.25, 0.6448], ["Bi", "2e", 0.5548, 0.25, 0.3134], ["Bi", "2e", 0.7867, 0.25, 1.0079]], "relaxed_in": "r²SCAN+rVV10", "starting_structure": "a calculated one from the Alexandria database"}, "ground_state": {"method": "r²SCAN+rVV10", "program": "our DFT code", "energy_above_hull_meV_per_atom": 72, "magnetic_order": "none"}, "notes_on_the_results": {"notes": ["Within 1.5 eV of the Fermi level the density of states, per eV and atom and averaged over about 0.1 eV, is highest (0.60) at −1.15 eV. Within 1.5 eV of the Fermi level it is lowest (0.34) at +0.20 eV."]}, "run_times": {"this_property": ["Our DFT code, r²SCAN+rVV10 single point with density of states (10 atoms, 216 k-points, 1,280-point k-mesh for the density of states): 47 s on 16 vCPUs (AMD EPYC)."]}}